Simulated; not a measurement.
{"series": "β-Hydride elimination from tBu in Al(tBu)Z2, in the gas", "what_changes": "the ligand Z, which stays", "about": "These values are gathered from the members' own records, and the series may have further members that aren't given here. A pair of members is compared in the methods that have both. The methods disagree on it if two put it in opposite orders, each by more than any stated margin, and it's otherwise too close to tell if one is within that margin. Signs are counted likewise. A percentage is null where the mean size is within the margin. Agreement between methods doesn't show that they're right.", "quantities": [{"quantity": "the reaction's enthalpy at 298 K, in kJ/mol", "methods_and_checks": ["Single points, in Gaussian bases, on PBE0-D3(BJ) structures, with shared vibrational and spin–orbit terms. CCSD(T) is in a triple-zeta basis, with MP2's correction to quadruple zeta. A member may never have been made. The check that follows covers only the members that are marked as within it. On 16 measured enthalpies of reductive elimination (of H2, CH4, SiH4 or a halogen, mostly from groups 13 and 14), ωB97M-V is off by a mean of 11 kJ/mol (3.7%), and passes the marks that were set beforehand."], "members": [{"member": "AlH2(tBu) (Z = H)", "ωB97M-V": 86.2, "PBE0-D3(BJ)": 95.8, "r²SCAN-D4": 87.8, "ωB97M(2)": 85.9, "CCSD(T)": 82.4}, {"member": "AlMe2(tBu) (Z = Me)", "ωB97M-V": 87.7, "PBE0-D3(BJ)": 96.4, "r²SCAN-D4": 88.5, "ωB97M(2)": 87.4, "CCSD(T)": 84.6}, {"member": "Al(tBu)3 (Z = tBu, tert-butyl)", "ωB97M-V": 81.8, "PBE0-D3(BJ)": 89.3, "r²SCAN-D4": 79.9, "ωB97M(2)": 81.4, "CCSD(T)": 80.3}, {"member": "Al(tBu)Cl2 (Z = Cl)", "ωB97M-V": 97.5, "PBE0-D3(BJ)": 107.5, "r²SCAN-D4": 98.2, "ωB97M(2)": 98.2, "CCSD(T)": 93.5}], "agreement": {"margin": 4.0, "all methods": {"on_each_member's_sign": {"agree": 4, "disagree": 0}, "on_each_pair's_order": {"agree": 4, "disagree": 0, "too_close_to_tell": 2}}, "PBE0-D3(BJ) against ωB97M-V": {"on_each_member's_sign": {"agree": 4, "disagree": 0}, "on_each_pair's_order": {"agree": 5, "disagree": 0, "too_close_to_tell": 1}, "mean_difference": 8.95, "mean_absolute_difference_as_percent_of_the_mean_size": 10.1, "mean_absolute_difference_in_changes_between_members_as_percent_of_their_mean_size": 17.3}, "r²SCAN-D4 against ωB97M-V": {"on_each_member's_sign": {"agree": 4, "disagree": 0}, "on_each_pair's_order": {"agree": 5, "disagree": 0, "too_close_to_tell": 1}, "mean_difference": 0.3, "mean_absolute_difference_as_percent_of_the_mean_size": 1.4, "mean_absolute_difference_in_changes_between_members_as_percent_of_their_mean_size": 21.8}, "ωB97M(2) against ωB97M-V": {"on_each_member's_sign": {"agree": 4, "disagree": 0}, "on_each_pair's_order": {"agree": 5, "disagree": 0, "too_close_to_tell": 1}, "mean_difference": -0.075, "mean_absolute_difference_as_percent_of_the_mean_size": 0.5, "mean_absolute_difference_in_changes_between_members_as_percent_of_their_mean_size": 6.8}, "CCSD(T) against ωB97M-V": {"on_each_member's_sign": {"agree": 4, "disagree": 0}, "on_each_pair's_order": {"agree": 4, "disagree": 0, "too_close_to_tell": 2}, "mean_difference": -3.1, "mean_absolute_difference_as_percent_of_the_mean_size": 3.5, "mean_absolute_difference_in_changes_between_members_as_percent_of_their_mean_size": 16.9}}}, {"quantity": "the saddle point's enthalpy over the separate reactants at 298 K, in kJ/mol", "methods_and_checks": ["Single points, in Gaussian bases, on PBE0-D3(BJ) structures, with shared vibrational and spin–orbit terms. CCSD(T) is in a triple-zeta basis, with MP2's correction to quadruple zeta. A member may never have been made. The check that follows covers only the members that are marked as within it. A check on 9 measured activation energies (of β-hydride elimination from alkyls of B, Al and Ga, and of the decay of SiH4, Si2H6 and GeH4) missed its marks, as only 5 gave a saddle in PBE0. With ωB97M-V added for such saddles, 9 of the same cases give one, and ωB97M-V is off by a mean of 10 kJ/mol (6.3%), and most on Si2H6, whose saddle lies under its products. Its changes between like molecules are 83% off, and too few are clear for a verdict."], "members": [{"member": "AlH2(tBu) (Z = H)", "note": "It's within the check.", "ωB97M-V": 117.0, "PBE0-D3(BJ)": 106.3, "r²SCAN-D4": 95.0, "ωB97M(2)": 122.5, "CCSD(T)": 120.2}, {"member": "AlMe2(tBu) (Z = Me)", "note": "It's within the check.", "ωB97M-V": 127.2, "PBE0-D3(BJ)": 117.4, "r²SCAN-D4": 106.7, "ωB97M(2)": 132.0, "CCSD(T)": 129.7}, {"member": "Al(tBu)3 (Z = tBu, tert-butyl)", "note": "It's within the check.", "ωB97M-V": 126.2, "PBE0-D3(BJ)": 117.2, "r²SCAN-D4": 104.9, "ωB97M(2)": 130.5, "CCSD(T)": 128.0}, {"member": "Al(tBu)Cl2 (Z = Cl)", "note": "It's within the check.", "ωB97M-V": 150.7, "PBE0-D3(BJ)": 141.5, "r²SCAN-D4": 131.8, "ωB97M(2)": 156.3, "CCSD(T)": 153.9}], "agreement": {"margin": 4.0, "all methods": {"on_each_member's_sign": {"agree": 4, "disagree": 0}, "on_each_pair's_order": {"agree": 5, "disagree": 0, "too_close_to_tell": 1}}, "PBE0-D3(BJ) against ωB97M-V": {"on_each_member's_sign": {"agree": 4, "disagree": 0}, "on_each_pair's_order": {"agree": 5, "disagree": 0, "too_close_to_tell": 1}, "mean_difference": -9.67, "mean_absolute_difference_as_percent_of_the_mean_size": 7.4, "mean_absolute_difference_in_changes_between_members_as_percent_of_their_mean_size": 5.6}, "r²SCAN-D4 against ωB97M-V": {"on_each_member's_sign": {"agree": 4, "disagree": 0}, "on_each_pair's_order": {"agree": 5, "disagree": 0, "too_close_to_tell": 1}, "mean_difference": -20.7, "mean_absolute_difference_as_percent_of_the_mean_size": 15.9, "mean_absolute_difference_in_changes_between_members_as_percent_of_their_mean_size": 9.9}, "ωB97M(2) against ωB97M-V": {"on_each_member's_sign": {"agree": 4, "disagree": 0}, "on_each_pair's_order": {"agree": 5, "disagree": 0, "too_close_to_tell": 1}, "mean_difference": 5.05, "mean_absolute_difference_as_percent_of_the_mean_size": 3.9, "mean_absolute_difference_in_changes_between_members_as_percent_of_their_mean_size": 4.5}, "CCSD(T) against ωB97M-V": {"on_each_member's_sign": {"agree": 4, "disagree": 0}, "on_each_pair's_order": {"agree": 5, "disagree": 0, "too_close_to_tell": 1}, "mean_difference": 2.68, "mean_absolute_difference_as_percent_of_the_mean_size": 2.1, "mean_absolute_difference_in_changes_between_members_as_percent_of_their_mean_size": 4.8}}}]}